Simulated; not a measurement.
{"formula": "Li2HfO3", "space_group": "C2/c", "property": "point defect", "of": {"defect": "C on O's site", "site": ["O", "8f", 0.2298, 0.4243, 0.5135]}, "method": {"name": "HSE06 supercell at one k-point, with the atoms held where r²SCAN left them after a search in PBEsol, and corrected for its size", "program": "VASP 6.6.1, with our DFT code for the band gap and the permittivities, and pydefect 0.10.1 for the correction", "known_error": "Only two deep acceptors' levels were checked, which were 0.06 and 0.13 eV deeper than measured; it binds localised holes less deeply than our study in r²SCAN, by up to 2 eV in the widest gaps."}, "notes": ["The remaining notes are on the crystal's structure and ground state.", "The gap in r²SCAN is typically 20 to 30% too narrow, by our tests."], "caution": "Some of these results are doubtful; see the notes after them.", "values": {"host_band_gap_eV": 6.02, "stable_charges": [4, 0, -1, -2], "further_charges_may_be_stable": true, "transition_levels": [{"charges": "+4/0", "above_valence_band_eV": 2.88, "below_conduction_band_eV": 3.14}, {"charges": "0/-1", "above_valence_band_eV": 3.37, "below_conduction_band_eV": 2.65}, {"charges": "-1/-2", "above_valence_band_eV": 3.63, "below_conduction_band_eV": 2.39}]}, "structure": {"cell": {"a": 5.363, "b": 8.967, "c": 5.359, "beta": 112.29}, "sites": [["Li", "4e", 0, 0.2407, 0.25], ["Li", "4e", 0, 0.9249, 0.25], ["Hf", "4e", 0, 0.5913, 0.25], ["O", "4c", 0.25, 0.25, 0], ["O", "8f", 0.2298, 0.4243, 0.5135]], "relaxed_in": "r²SCAN", "starting_structure": "a calculated one from the Materials Cloud three-dimensional crystals database, as copied in the data set Massive Atomic Diversity"}, "ground_state": {"method": "r²SCAN", "program": "our DFT code", "energy_above_hull_meV_per_atom": 0, "magnetic_order": "none"}, "notes_on_the_results": {"notes": ["Charges from +4 to −2 were calculated, in a supercell of 96 atoms whose images lie 10.7 Å apart. There, at one mean-value k-point, away from Γ, VASP relaxed 27 defect structures with PBEsol, and then, with r²SCAN, the best at each charge that the defect held. A relaxation stops, often at its first step in the second functional, once it is predicted to gain under 4 meV more in the first or 8 meV in the second, and that gain is counted. One that runs out of steps may have up to 50 meV left. The size correction (after Kumagai and Oba) uses a static permittivity of 19 to 47 by axis. Of two sites it is on the one that is lowest at a charge of −2, by 0.14 eV in PBEsol. Its other charges were started only there, and on another site its levels may differ.", "VASP then ran HSE06 on eight of the defect's structures and on the perfect cell, with the atoms held. Those are the states that were stable in r²SCAN or might become so, and the hybrid hasn't tested any other charge. The valence-band top is the perfect cell's highest level, moved by r²SCAN's step from its k-point to the true top, and the gap of 6.0 eV is HSE06's by our DFT code. These values leave out spin–orbit coupling, which narrows the ground state's gap by 0.02 eV.", "As the Fermi level rises through the gap, the defect's charge goes from +4 to 0, then −1, then −2. (+4/0) lies 2.88 eV above the valence-band top and 3.14 eV below the conduction-band bottom. It takes more than one electron at once (negative U), and there the charge +3 lies 0.09 eV higher, +2 lies 0.04 eV higher and +1 lies 0.58 eV higher. (0/−1) lies 3.37 eV above the valence-band top and 2.65 eV below the conduction-band bottom. (−1/−2) lies 3.63 eV above the valence-band top and 2.39 eV below the conduction-band bottom.", "Counting from the valence-band top, the study from r²SCAN's energies, in the same gap, has (+4/+2) at 2.73 eV; (+2/0) at 2.76 eV; (0/−1) unsettled at 3.36 eV; (−1/−2) at 3.75 eV. That study's energy at a charge of −1 isn't plain r²SCAN's, whose self-interaction tends to spread a carrier. The trapped hole's energy is taken from its orbital, as calculated in the same structure without that carrier.", "At a charge of −2, it has 2 Hf at 2.02 Å and 4 Li at 2.07 to 2.16 Å, where O had 4 Li at 2.03 to 2.38 Å and 2 Hf at 2.09 Å. At a charge of −1, with one unpaired electron and 79% of the atoms' spin on one C and one Hf, it has 2 Hf at 2.02 to 2.16 Å and 4 Li at 2.12 to 2.33 Å, where O had 4 Li at 2.03 to 2.38 Å and 2 Hf at 2.09 Å. At a charge of 0, with two unpaired electrons and 64% of the atoms' spin on one C, it has 4 Li at 2.16 to 2.30 Å and 2 Hf at 2.25 Å, where O had 4 Li at 2.03 to 2.38 Å and 2 Hf at 2.09 Å. At a charge of +4, it has 2 O at 1.33 Å and 2 Li at 2.15 to 2.31 Å, where O had 4 Li at 2.03 to 2.38 Å and 2 Hf at 2.09 Å (of which 2 Li are now 2.42 to 3.21 Å away and 2 Hf are now 3.00 to 3.68 Å away), and lies 1.6 Å off the site, and one Li atom has moved 0.8 Å away from the defect's site.", "With self-interaction taken out, the study in r²SCAN traps a hole 3.75 eV from the valence-band top, at a charge of −1. Methods can differ by half an eV or more on such a carrier, even on one structure.", "No charge more positive than +4 was calculated, though it may reach one, so a level may be missing. Each charge's spin was chosen at a k-point that splits degenerate levels, and in PBEsol unless another came close there, so a higher one may be the true one. Only the nearest neighbours are listed, so longer bonds may be left out.", "HSE06 often makes so wide a gap too narrow, by a few tenths of an eV or, in the widest, by over 2 eV, so levels may lie further from one edge or both than is given, and one just inside the true gap may be missed."]}, "run_times": {"this_property": ["Our DFT code, r²SCAN single point (12 atoms, 84 k-points): 6 s on 4 vCPUs (Intel Xeon 6975P-C).", "Our DFT code, HSE06 single point with band energies (12 atoms, 60 k-points, bands at 3 k-points): 42 s on 16 vCPUs (Intel Xeon).", "Our DFT code, r²SCAN single point with band energies (12 atoms, 180 k-points, bands at 4 k-points): 26 s on 4 vCPUs (Intel Xeon 6975P-C).", "Our DFT code, r²SCAN DFPT Γ-point phonons, permittivity and Born charges with their ground state (12 atoms, 84 k-points, further k-points of its own for the field's response): 33 s on 4 vCPUs (AMD EPYC 9R45).", "pydefect, finite-size charge corrections, 41 runs: 2 to 6 s each on 4 vCPUs, summing to 1.9 min.", "Its runs, timed or not, include those on the perfect crystal, and the semilocal search for the defect's structures."]}}